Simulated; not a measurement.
{"formula": "Nb5GaSb2", "space_group": "I4/mcm", "property": "Bader charges", "method": {"name": "r²SCAN, with Bader's analysis of the density", "program": "our DFT code", "known_error": "In our tests on over 100 crystals, our DFT code's and VASP's mean charges of an element differed by 0.01 e in the median, and by about 0.3 e at most, in perchlorates, where our DFT code's match a calculation with all the electrons."}, "notes": ["Sites are numbered by element in the order of the structure's list, and are given only where an element's atoms differ by 0.05 e or more.", "A Bader charge is not an oxidation state: in a salt it's usually smaller, and in an alloy it also counts how the atoms share the space.", "Our own script averages the atoms' charges, and gives any maximum of the density on a bond between two like atoms of a non-metal or metalloid to those atoms.", "Electrons between the atoms, as in an electride, count as an atom's unless the density has a maximum there.", "The values leave out spin–orbit coupling."], "values": {"mean_charges_e": {"Nb": 0.64, "Ga": -0.87, "Sb": -1.16}, "charges_of_unlike_sites_e": {"Nb1": 0.52, "Nb2": 0.67}, "mean_basin_volumes_Å3": {"Nb": 16.5, "Ga": 16.9, "Sb": 23.4}}, "structure": {"cell": {"a": 10.588, "c": 5.213}, "sites": [["Nb", "4b", 0, 0.5, 0.25], ["Nb", "16k", 0.0722, 0.2199, 0], ["Ga", "4a", 0, 0, 0.25], ["Sb", "8h", 0.1685, 0.6685, 0]], "relaxed_in": "r²SCAN", "starting_structure": "a calculated one from the Materials Cloud three-dimensional crystals database, as copied in the data set Massive Atomic Diversity"}, "ground_state": {"method": "r²SCAN", "program": "our DFT code", "energy_above_hull_meV_per_atom": 9, "magnetic_order": "none"}, "run_times": {"this_property": ["Our DFT code, r²SCAN single point with Bader charges (16 atoms, 320 k-points): 42 s on 4 vCPUs (AMD EPYC)."]}}